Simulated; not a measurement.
{"formula": "EuAlTaO5", "space_group": "C2/c", "property": "band gap", "method": {"name": "HSE06, without phonons or spin–orbit coupling", "program": "our DFT code", "known_error": "In our tests on three rock-salt chalcogenides of divalent europium, HSE06's gap was 1 to 1.5 eV narrower than the measured one, and we have no test on its other compounds."}, "notes": ["The least direct gap is taken within one spin.", "With divalent europium this gap depends on the code: VASP's is usually about 0.3 eV narrower than our DFT code's.", "HSE06 with spin–orbit coupling isn't set up here for magnets.", "Spin–orbit coupling, which is left out, may change this gap.", "Coordinates of k are in the reciprocal axes of the conventional cell.", "The remaining notes are on the crystal's structure and ground state.", "r²SCAN can make the volume of a compound of divalent Eu 5% too small.", "r²SCAN puts europium's filled 4f states too high, so the real gap may be much wider than r²SCAN's.", "The ground state's two gaps alone don't show whether spin–orbit coupling has inverted the bands.", "r²SCAN can choose the wrong magnetic order, or give one to a crystal that really has none."], "caution": "The crystal's structure or ground state is in some doubt; see the notes after the results.", "values": {"band_gap_eV": 1.73, "gap_type": "indirect, but nearly direct", "valence_top_at": "zone-boundary point k = (0, 1, 0)", "conduction_bottom_at": "Γ", "least_direct_gap_eV": 1.75, "least_direct_gap_at": "Γ", "band_gap_with_spin_orbit_eV": null}, "structure": {"cell": {"a": 6.864, "b": 9.09, "c": 7.434, "beta": 114.54}, "sites": [["Eu", "4e", 0, 0.3307, 0.25], ["Al", "4e", 0, 0.6848, 0.25], ["Ta", "4a", 0, 0, 0], ["O", "4e", 0, 0.0648, 0.25], ["O", "8f", 0.0944, 0.2051, 0.6064], ["O", "8f", 0.1961, 0.4378, 0.9069]], "relaxed_in": "r²SCAN", "starting_structure": "a guess, made by putting other elements into another crystal's structure, and relaxing or resizing it with learned potentials"}, "ground_state": {"method": "r²SCAN", "program": "our DFT code", "energy_above_hull_meV_per_atom": 11, "band_gap_eV": 0.29, "band_gap_with_spin_orbit_eV": 0.05, "magnetic_order": "ferromagnetic", "kind_of_order_is_decided_in_this_method": false}, "notes_on_the_results": {"notes": ["Both edges belong to the majority spin.", "The remaining notes are on the crystal's structure and ground state.", "The magnetic order is undecided, since the lowest states are too close to rank with confidence.", "The gap depends on the order: in r²SCAN and on the same k-points, another state, with opposed spins and no net moment, has a gap that is 0.07 eV wider."]}, "run_times": {"this_property": ["Our DFT code, HSE06 single point with band energies (16 atoms, 45 k-points, bands at 7 k-points, spin-polarised): 23 s on 16 vCPUs (AMD EPYC)."]}}